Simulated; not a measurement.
{"formula": "Ca2Pd3P4", "space_group": "I4/mmm", "property": "relaxed structure and formation energy", "method": {"name": "r²SCAN", "program": "dft", "known_error": "On compounds other than oxides and halides in our tests, it missed measured formation enthalpies by 0.06 eV per atom and volumes by 1.6% on average. Its competing phases and elements may have used any of our builds. Put on one zero, their energies agreed within 0.13 meV per atom in nine of ten, but about one magnetic run in fifty ended in another state."}, "notes": ["A learned potential took the relaxation's first steps, and DFT finished it. No distortion of lower symmetry was looked for, except any that an order of spins or orbitals brings, so the crystal may be unstable against one.", "The hull is built from a list of measured and predicted phases of these elements, in the same method. Most of those were relaxed by a learned potential and then loosely by DFT, which in a few left the potential's cell as it was.", "In our tests the cohesive energies of 22 transition metals missed by 0.4 eV per atom on average, and a compound carries its elements' errors in proportion.", "The states at the Fermi level are averaged over about 0.1 eV.", "A label such as Ca1 counts that element's sites, in the structure's order.", "The formation energy is relative to fcc Ca, fcc Pd (ferromagnetic in r²SCAN, unlike the real metal; the moments lower that metal by about 10 meV per Pd atom) and black P (measured enthalpies usually start from red P or else from white P, which lies higher).", "Our list of phases has no other structure of this formula, so none was compared."], "structure": {"cell": {"a": 4.124, "c": 38.421}, "sites": [["Ca", "4e", 0, 0, 0.0637], ["Ca", "4e", 0, 0, 0.1841], ["Pd", "4c", 0, 0.5, 0], ["Pd", "4d", 0, 0.5, 0.25], ["Pd", "4e", 0, 0, 0.3466], ["P", "4e", 0, 0, 0.2844], ["P", "4e", 0, 0, 0.4663], ["P", "8g", 0, 0.5, 0.1215]], "relaxed_in": "r²SCAN", "before_relaxation": {"source": "a guess, made by putting other elements into another crystal's structure, and relaxing or resizing it with learned potentials", "space_group": "I4/mmm", "cell": {"a": 4.097, "c": 39.065}, "sites": [["Ca", "4e", 0, 0, 0.0635], ["Ca", "4e", 0, 0, 0.1838], ["Pd", "4c", 0, 0.5, 0], ["Pd", "4d", 0, 0.5, 0.25], ["Pd", "4e", 0, 0, 0.348], ["P", "4e", 0, 0, 0.2858], ["P", "4e", 0, 0, 0.4659], ["P", "8g", 0, 0.5, 0.1202]]}}, "values": {"formation_energy_eV_per_atom": -0.792, "energy_above_hull_meV_per_atom": 150, "cohesive_energy_eV_per_atom": 4.13, "band_gap_eV": 0.0, "states_at_fermi_level_per_eV_per_atom": 0.37, "unenhanced_sommerfeld_coefficient_mJ_per_K2_per_mol_of_atoms": 0.86, "density_g_per_cm3": 5.32, "volume_Å3_per_atom": 18.15, "magnetic_order": "none", "dimensions_of_bonding": 3, "is_polar": false, "nearest_neighbours_Å": {"Pd–P": 2.39, "Ca–P": 3.03, "Ca–Pd": 3.15}, "neighbours": {"Ca1": "8 P (4 at 3.03 and 4 at 3.14 Å)", "Ca2": "8 Pd (4 at 3.15 and 4 at 3.26 Å) and 8 P (4 at 3.16 and 4 at 3.17 Å)", "Pd1": "4 P at 2.44 Å and 4 Pd at 2.92 Å", "Pd2": "4 P at 2.45 Å, 4 Pd at 2.92 Å and 4 Ca at 3.26 Å [PdP₄ tetrahedron, angles 107 to 115°]", "Pd3": "5 P (1 at 2.39 and 4 at 2.40 Å) and 4 Ca at 3.15 Å [distorted PdP₅ square pyramid]", "P1": "5 Pd (1 at 2.39 and 4 at 2.45 Å) and 4 Ca at 3.16 Å", "P2": "4 Pd at 2.44 Å, 1 P at 2.59 Å and 4 Ca at 3.14 Å", "P3": "2 Pd at 2.40 Å (118° apart) and 4 Ca (2 at 3.03 and 2 at 3.17 Å)"}, "lowest_mixture_of_other_formulas": [{"formula": "Ca2Pd3P3", "space_group": "Immm", "share_of_atoms": 0.746, "formation_energy_eV_per_atom": -1.02, "structure_is_by_analogy": true}, {"formula": "PdP2", "space_group": "C2/c", "share_of_atoms": 0.161, "formation_energy_eV_per_atom": -0.497, "structure_is_from": "the Materials Project"}, {"formula": "Ca5P8", "space_group": "C2/m", "share_of_atoms": 0.093, "formation_energy_eV_per_atom": -1.081, "structure_is_from": "the Materials Project"}], "energy_above_that_mixture_meV_per_atom": 150}, "notes_on_the_results": {"notes": ["Through its 8 P, Ca1 shares faces with 5 Ca, edges with 8 Pd, and corners with 8 Ca and 8 Pd. Through its 8 P, Ca2 shares faces with 5 Ca and 4 Pd, edges with 4 Pd, and corners with 8 Ca and 8 Pd. Through its 4 P, Pd1 shares edges with 4 Ca and 6 Pd, and corners with 8 Ca. Through its 4 P, Pd2 shares edges with 4 Ca and 4 Pd, and corners with 8 Ca and 8 Pd (Pd–P–Pd 115 to 123°). Through its 5 P, Pd3 shares faces with 4 Ca, edges with 4 Ca, and corners with 8 Pd (Pd–P–Pd 118 to 123°).", "The relaxed crystal is itself among the listed phases, one built by analogy with a form of Ca₂Pd₃Sb₄.", "No lower state came from starting with parallel or opposed spins."]}, "run_times": {"relaxation_and_ground_state": ["The learned potential PET-MAD, first guess at the structure, which DFT may not use (18 atoms): 10 s on 4 vCPUs (AMD EPYC).", "r²SCAN single point, 8 runs (18 atoms): from 14 s (121 k-points, light settings) to 47 s (121 k-points, spin-polarised, light settings) on 4 vCPUs (Intel Xeon), summing to 3.4 min.", "r²SCAN single point, 4 runs: from 9 s (18 atoms, 288 k-points) to 22 s (36 atoms, 100 k-points, spin-polarised, light settings) on 16 vCPUs, summing to 60 s.", "r²SCAN relaxation (18 atoms, 121 k-points, 6 steps): 17 s on 16 vCPUs (Intel Xeon).", "r²SCAN single point with band energies (18 atoms, 169 k-points, bands at 83 k-points): 8 s on 16 vCPUs (AMD EPYC).", "Together these used 37 vCPU-minutes."]}}